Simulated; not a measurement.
{"formula": "Y3Pt4Ga4", "space_group": "Immm", "property": "relaxed structure and formation energy", "method": {"name": "r²SCAN", "program": "our DFT code", "known_error": "On alloys and other crystals with few anions or none in our tests, it missed measured formation enthalpies by 0.05 eV per atom and volumes by 1.5% on average. Its competing phases and elements may have used any of our builds. Put on one zero, their energies agreed within 0.13 meV per atom in nine of ten, but about one magnetic run in fifty ended in another state."}, "notes": ["A learned potential took the relaxation's first steps, and DFT finished it. No distortion of lower symmetry was looked for, except any that an order of spins or orbitals brings, so the crystal may be unstable against one.", "The values with spin–orbit coupling rest on a further run, with no atom moved. All the others leave it out. In our tests on six compounds, our DFT code and VASP differed by 0.01 eV per atom on average in the coupling's effect on the formation energy.", "The hull is built from a list of measured and predicted phases of these elements, in the same method. Most of those were relaxed by a learned potential and then loosely by DFT, which in a few left the potential's cell as it was.", "In our tests the cohesive energies of 22 transition metals missed by 0.4 eV per atom on average, and a compound carries its elements' errors in proportion.", "The states at the Fermi level are averaged over about 0.1 eV.", "A label such as Y1 counts that element's sites, in the structure's order.", "The formation energy is relative to hcp Y (ferromagnetic in r²SCAN, unlike the real metal; the moments lower that metal by about 40 meV per Y atom), fcc Pt and α-Ga.", "Our list of phases has no other structure of this formula, so none was compared."], "values": {"formation_energy_eV_per_atom": -1.121, "energy_above_hull_meV_per_atom": 20, "cohesive_energy_eV_per_atom": 5.34, "band_gap_eV": 0.0, "states_at_fermi_level_per_eV_per_atom": 0.53, "unenhanced_sommerfeld_coefficient_mJ_per_K2_per_mol_of_atoms": 1.25, "density_g_per_cm3": 10.59, "volume_Å3_per_atom": 18.9, "magnetic_order": "none", "formation_energy_with_spin_orbit_eV_per_atom": -1.105, "band_gap_with_spin_orbit_eV": 0.0, "states_at_fermi_level_with_spin_orbit_per_eV_per_atom": 0.52, "dimensions_of_bonding": 3, "is_polar": false, "nearest_neighbours_Å": {"Pt–Ga": 2.56, "Y–Pt": 2.96, "Y–Ga": 3.05}, "neighbours": {"Y1": "6 Pt (4 at 2.96 and 2 at 3.06 Å)", "Y2": "6 Ga (4 at 3.05 and 2 at 3.21 Å), 6 Pt (4 at 3.06 and 2 at 3.07 Å) and 1 Y at 3.53 Å", "Pt1": "2 Ga at 2.56 Å (148° apart), 1 Pt at 2.86 Å and 6 Y (2 at 2.96 and 4 at 3.06 Å)", "Pt2": "6 Ga (4 at 2.57 and 2 at 2.67 Å) and 3 Y (1 at 3.06 and 2 at 3.07 Å)", "Ga": "4 Pt (1 at 2.56, 2 at 2.57 and 1 at 2.67 Å), 3 Ga (1 at 2.84 and 2 at 3.09 Å) and 3 Y (2 at 3.05 and 1 at 3.21 Å)"}, "lowest_mixture_of_other_formulas": [{"formula": "Y4Pt7Ga6", "space_group": "Im-3m", "share_of_atoms": 0.515, "formation_energy_eV_per_atom": -1.127, "structure_is_from": "our own calculations"}, {"formula": "YPtGa", "space_group": "Pnma", "share_of_atoms": 0.364, "formation_energy_eV_per_atom": -1.203, "structure_is_from": "the Materials Project"}, {"formula": "YPtGa2", "space_group": "Cmcm", "share_of_atoms": 0.121, "formation_energy_eV_per_atom": -1.015, "structure_is_by_analogy": true}], "energy_above_that_mixture_meV_per_atom": 20}, "structure": {"cell": {"a": 4.109, "b": 7.122, "c": 14.211}, "sites": [["Y", "2a", 0, 0, 0], ["Y", "4j", 0.5, 0, 0.3758], ["Pt", "4h", 0, 0.2009, 0.5], ["Pt", "4i", 0, 0, 0.2152], ["Ga", "8l", 0, 0.3009, 0.3269]], "relaxed_in": "r²SCAN", "before_relaxation": {"source": "a calculated one from the Alexandria database", "space_group": "Immm", "cell": {"a": 4.129, "b": 7.189, "c": 14.333}, "sites": [["Y", "2a", 0, 0, 0], ["Y", "4j", 0.5, 0, 0.3761], ["Pt", "4h", 0, 0.1999, 0.5], ["Pt", "4i", 0, 0, 0.2154], ["Ga", "8l", 0, 0.2996, 0.3271]]}}, "notes_on_the_results": {"notes": ["The relaxed crystal is itself among the listed phases, one from Alexandria.", "No lower state came from starting with parallel or opposed spins."]}, "run_times": {"relaxation_and_ground_state": ["The learned potential PET-MAD, first guess at the structure, which DFT may not use (11 atoms): 17 s on 4 vCPUs (AMD EPYC).", "Our DFT code, r²SCAN single point, 10 runs (11 atoms): from 10 s (160 k-points, light settings) to 33 s (160 k-points, spin-polarised, light settings) on 4 vCPUs (AMD EPYC), summing to 3.3 min.", "Our DFT code, r²SCAN single point, 3 runs (22 atoms, spin-polarised, light settings): from 23 s (120 k-points) to 34 s (96 k-points) on 16 vCPUs (AMD EPYC), summing to 82 s.", "Our DFT code, r²SCAN relaxation, 2 runs (11 atoms): 12 s (192 k-points, 5 steps) and 14 s (432 k-points, 4 steps) on 16 vCPUs (AMD EPYC).", "Our DFT code, r²SCAN single point with band energies (11 atoms, 240 k-points, bands at 171 k-points): 18 s on 16 vCPUs (AMD EPYC).", "Our DFT code, r²SCAN single point with density of states (11 atoms, 80 k-points, 640-point k-mesh for the density of states): 10 s on 16 vCPUs (AMD EPYC).", "Our DFT code, r²SCAN+SOC single point with density of states (11 atoms, 80 k-points, 640-point k-mesh for the density of states): 28 s on 16 vCPUs (AMD EPYC).", "Together these used 58 vCPU-minutes."]}}